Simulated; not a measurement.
{"material": "amorphous SiO₂/largely crystalline HfO₂ with an oxide layer of 75% Tb and 25% Pr", "family": "dipole layers between amorphous silica and largely crystalline hafnia", "design": {"dopant": "Pr", "codopant": "Tb", "share": 75}, "added_cations_1e14_per_cm2": {"Pr": 1.81, "Tb": 5.44}, "method": "Learned potentials made this structure. NEP89 quenched the two films, and PET-MAD relaxed them, and then, with every mass set to 25 u, melted the middle of the stack at 5000 K, held it at 3200 K for 4.5 ps, cooled it to 1400 K in 9 ps and then to 100 K, and relaxed it. r²SCAN in our DFT code at 500 eV (PAW, Γ point, dipole correction) then relaxed it for up to 12 steps, towards 0.12 eV/Å. Atoms tagged 0 stayed where the potentials put them, and those tagged 2 moved as one body. The undoped stacks' and crystalline oxides' values were calculated beforehand in our DFT code, with the same PAW files. A threshold shift is the vacuum step of a blank, which is the same stack with a layer of HfO₂, less this stack's. The learned potential is poor for open 4f shells, so it melted La in place of Pr, and only the DFT relaxation tells the two apart. There Pr is trivalent, with its 4f electrons held in the core, so their levels are left out of the gap. The learned potential is poor for open 4f shells, so it melted Y in place of Tb, and only the DFT relaxation tells the two apart. There Tb is trivalent, with its 4f electrons held in the core, so their levels are left out of the gap.", "check_against_measurements": "This method missed its check: for six elements, differences between mean shifts were 0.32 V off, where 0.25 was allowed and predicting no change gives 0.44. That supports a large change's direction, and not its size. The other quantities are unchecked. No measured shift was compared for Pr. No measured shift was compared for Tb.", "limits": "There is no silicon channel, gate metal or fixed charge, and the layer was put at the interface by hand. The potentials have no explicit long-range electrostatics. PET-MAD's energies favour large dipoles more than r²SCAN's do, so it probably exaggerates differences between layers. The slab's free faces can set its gap. The melt's height is fixed by an assumed volume for each oxide, which the added thickness mostly repeats.", "note": "This is one small glass. Its step scatters from glass to glass by 0.6 to 1.2 V, depending on the layer, so only the mean of many is a prediction. A state's shares are as our DFT code divides it among the atoms, and another division would give other shares.", "caution": "Some of these results are doubtful; see the notes after them.", "zero_of_the_shifts": "The blank only adds HfO₂ to HfO₂, which should shift nothing, yet its vacuum step lies 0.26 ± 0.05 V from that of the stack with no layer, for an unknown cause. So the zero of these shifts is unsure by about that much, and those from the blank were mostly more negative than the measured ones.", "threshold_shift_of_all_cells_V": {"mean": -0.464, "standard_error": 0.074, "cells": 128, "mean_from_the_stack_with_no_layer": -0.199}, "r2SCAN": {"vacuum_step_hafnia_less_silica_eV": 0.115, "slab_gap_eV": 3.828, "highest_filled_state_shares": {"O": 0.95, "Si": 0.03, "Hf": 0.01, "Tb": 0.02, "Pr": 0.0}, "lowest_empty_state_shares": {"O": 0.66, "Si": 0.26, "Hf": 0.0, "Tb": 0.08, "Pr": 0.0}, "threshold_shift_V": -1.699, "largest_force_left_eV_per_angstrom": 0.118, "dopants": {"Pr": {"effective_coordination_number": 5.82, "oxygen_bond_angstrom": 2.432, "share_of_its_oxygens_on_Si": 0.5, "share_of_its_oxygens_on_Hf": 0.5}, "Tb": {"effective_coordination_number": 5.56, "oxygen_bond_angstrom": 2.257, "share_of_its_oxygens_on_Si": 0.36, "share_of_its_oxygens_on_Hf": 0.55}}, "Si_O_Si_bridges": 43, "oxygens_on_one_Si": 10, "O_O_bonds": 0}, "structure_from_the_learned_potentials": {"cell_angstrom": [10.5, 10.5, 29.0], "elements": "O O Si O O O O Si O O O Si O O O Si O Si Si O O O O O O O Si O Si Si O O O Si O O Si O Si O Si O O O O Si O O Si O Si O O O O Si O O Si O O Si Si O O Si Si O Si Si O O O Hf O Hf O Hf Hf Hf Hf Hf O O O O O Hf O O O O O O O Hf O Hf O Hf O Hf O O Hf O Hf O Hf O O O Hf O O O O Hf O O O O O Hf O Hf Hf O O O Hf O Hf O O O O Hf O Hf O O O O Tb O Tb Pr Tb O Tb O O O O O O O O Tb Tb O O Pr", "tags": "01110110011110011111010011011001010100000110011000001100011110110000110111122212122222121112121122212221112212111122212212121121121111112222212111111111111111111111", "positions_angstrom": [[8.967, 6.445, 8.223], [0.989, 4.869, 12.018], [1.224, 3.26, 11.776], [4.985, 6.864, 9.714], [9.405, 0.626, 8.109], [9.149, 4.878, 13.305], [9.396, 5.086, 10.464], [9.169, 3.607, 6.354], [5.308, 5.463, 5.395], [2.258, 7.152, 13.9], [7.556, 9.337, 13.009], [6.059, 9.48, 12.45], [5.624, 7.918, 11.968], [7.286, 8.563, 7.987], [1.901, 3.538, 7.636], [8.632, 2.006, 11.808], [5.797, 0.052, 11.227], [2.021, 4.292, 9.028], [9.692, 0.052, 9.612], [2.784, 9.368, 9.653], [4.008, 9.13, 7.476], [3.555, 4.81, 9.28], [6.119, 5.39, 7.828], [0.86, 5.498, 8.896], [7.511, 3.145, 11.42], [5.121, 9.963, 13.649], [3.455, 10.267, 8.471], [10.264, 2.534, 12.008], [2.057, 10.168, 10.886], [6.698, 5.622, 6.276], [3.082, 10.198, 5.314], [0.68, 0.269, 10.249], [2.336, 0.606, 7.647], [8.193, 9.221, 14.547], [7.866, 4.524, 5.929], [8.161, 1.58, 13.257], [9.377, 0.523, 6.482], [7.292, 7.122, 5.92], [1.704, 3.716, 6.033], [3.676, 7.601, 5.18], [1.979, 0.696, 6.052], [3.196, 0.802, 11.227], [5.994, 5.248, 11.432], [3.804, 6.419, 7.36], [4.608, 0.813, 8.994], [3.646, 3.198, 13.885], [8.72, 0.879, 10.619], [8.884, 2.026, 6.03], [8.414, 7.812, 8.897], [9.402, 3.874, 7.939], [4.685, 5.792, 8.551], [0.396, 0.261, 5.905], [1.673, 3.233, 10.205], [0.621, 7.543, 16.404], [2.661, 4.949, 5.47], [9.754, 5.168, 8.844], [0.123, 4.007, 5.672], [7.466, 2.788, 16.144], [5.977, 3.611, 11.727], [2.395, 2.852, 12.808], [7.548, 7.263, 10.224], [7.172, 8.71, 6.353], [9.88, 5.496, 12.039], [5.1, 2.664, 10.707], [8.358, 9.813, 5.984], [4.127, 9.036, 5.859], [3.829, 6.07, 5.777], [2.122, 2.226, 5.477], [6.138, 6.801, 10.876], [4.704, 1.097, 10.606], [5.762, 9.239, 5.687], [9.46, 8.922, 9.453], [9.174, 2.033, 18.054], [7.458, 3.148, 18.154], [0.565, 1.79, 19.741], [3.965, 9.52, 22.285], [0.464, 5.639, 23.765], [2.212, 1.684, 23.388], [4.04, 8.716, 17.956], [7.461, 4.276, 22.295], [5.884, 5.815, 19.72], [2.214, 6.936, 23.393], [9.204, 5.686, 21.813], [7.466, 8.084, 23.82], [9.201, 0.436, 21.802], [0.463, 8.082, 23.816], [3.944, 9.812, 19.968], [0.463, 4.273, 22.29], [7.43, 9.782, 20.202], [1.902, 9.932, 14.843], [7.416, 1.785, 19.77], [5.716, 8.406, 22.004], [2.593, 2.009, 17.947], [2.212, 5.685, 21.81], [1.928, 9.974, 17.885], [0.423, 8.495, 18.287], [7.461, 2.831, 23.818], [7.463, 9.522, 22.285], [9.21, 3.16, 22.001], [9.135, 5.833, 19.623], [9.212, 8.406, 22.001], [0.462, 9.521, 22.287], [7.458, 0.389, 23.759], [0.426, 4.563, 20.049], [7.427, 8.568, 18.61], [0.569, 9.759, 20.13], [9.209, 1.685, 23.387], [5.711, 3.159, 22.004], [2.2, 0.644, 19.658], [5.714, 5.688, 21.812], [3.986, 1.95, 20.068], [5.537, 2.017, 17.978], [2.334, 0.835, 16.164], [5.919, 9.9, 18.13], [3.965, 0.386, 23.758], [2.215, 3.156, 21.998], [0.463, 2.829, 23.811], [9.289, 0.75, 19.63], [5.71, 0.436, 21.8], [3.964, 8.081, 23.816], [7.475, 4.5, 20.133], [2.213, 8.406, 22.001], [3.786, 7.472, 16.381], [5.715, 6.935, 23.398], [8.832, 7.71, 14.658], [4.042, 3.324, 18.601], [5.711, 1.682, 23.388], [7.532, 7.059, 20.032], [2.444, 4.702, 18.045], [0.455, 0.389, 23.758], [5.691, 0.696, 19.677], [3.356, 4.571, 14.615], [2.043, 5.855, 19.712], [2.548, 7.542, 18.798], [4.079, 10.134, 16.397], [0.303, 7.033, 19.687], [7.46, 5.639, 23.775], [9.212, 6.936, 23.397], [3.96, 2.828, 23.818], [3.963, 4.273, 22.292], [2.21, 0.434, 21.805], [5.546, 7.439, 18.574], [3.963, 5.638, 23.767], [3.967, 4.827, 20.141], [0.51, 3.251, 17.911], [9.506, 10.176, 14.598], [0.384, 8.577, 14.119], [5.96, 0.956, 15.708], [2.036, 6.923, 11.847], [5.722, 4.528, 18.188], [2.279, 5.857, 15.934], [0.35, 4.667, 16.007], [1.794, 9.113, 12.06], [8.916, 4.671, 17.95], [5.159, 3.299, 13.132], [7.129, 9.484, 15.72], [10.397, 7.054, 12.124], [9.23, 9.718, 18.289], [3.697, 1.964, 14.972], [9.322, 6.144, 16.112], [3.684, 8.742, 14.658], [0.697, 1.903, 16.067], [8.926, 7.257, 17.958], [9.434, 2.618, 14.818]]}, "structure_after_r2SCAN": {"cell_angstrom": [10.5, 10.5, 29.0], "elements": "O O Si O O O O Si O O O Si O O O Si O Si Si O O O O O O O Si O Si Si O O O Si O O Si O Si O Si O O O O Si O O Si O Si O O O O Si O O Si O O Si Si O O Si Si O Si Si O O O Hf O Hf O Hf Hf Hf Hf Hf O O O O O Hf O O O O O O O Hf O Hf O Hf O Hf O O Hf O Hf O Hf O O O Hf O O O O Hf O O O O O Hf O Hf Hf O O O Hf O Hf O O O O Hf O Hf O O O O Tb O Tb Pr Tb O Tb O O O O O O O O Tb Tb O O Pr", "tags": "01110110011110011111010011011001010100000110011000001100011110110000110111122212122222121112121122212221112212111122212212121121121111112222212111111111111111111111", "positions_angstrom": [[8.967, 6.445, 8.223], [1.018, 4.902, 11.944], [1.254, 3.293, 11.754], [4.971, 6.883, 9.705], [9.405, 0.626, 8.109], [9.211, 5.026, 13.273], [9.392, 5.084, 10.442], [9.169, 3.607, 6.354], [5.308, 5.463, 5.395], [2.443, 7.182, 13.574], [7.725, 9.401, 12.734], [6.215, 9.594, 12.276], [5.646, 8.024, 11.91], [7.286, 8.563, 7.987], [1.901, 3.538, 7.636], [8.654, 2.016, 11.772], [5.933, 0.119, 11.037], [2.011, 4.29, 9.026], [9.728, 0.047, 9.597], [2.801, 9.36, 9.635], [4.008, 9.13, 7.476], [3.535, 4.839, 9.289], [6.119, 5.39, 7.828], [0.86, 5.498, 8.896], [7.608, 3.185, 11.275], [5.342, 10.198, 13.459], [3.455, 10.267, 8.471], [10.294, 2.56, 12.031], [2.101, 10.224, 10.838], [6.698, 5.622, 6.276], [3.082, 10.198, 5.314], [0.732, 0.309, 10.178], [2.336, 0.606, 7.647], [8.372, 9.333, 14.278], [7.866, 4.524, 5.929], [8.075, 1.634, 13.191], [9.377, 0.523, 6.482], [7.292, 7.122, 5.92], [1.704, 3.716, 6.033], [3.676, 7.601, 5.18], [1.979, 0.696, 6.052], [3.275, 0.816, 11.202], [6.064, 5.294, 11.366], [3.804, 6.419, 7.36], [4.608, 0.813, 8.994], [3.795, 3.289, 13.713], [8.782, 0.871, 10.616], [8.884, 2.026, 6.03], [8.414, 7.812, 8.897], [9.402, 3.874, 7.939], [4.685, 5.792, 8.551], [0.396, 0.261, 5.905], [1.651, 3.212, 10.17], [0.792, 7.647, 15.997], [2.661, 4.949, 5.47], [9.754, 5.168, 8.844], [0.123, 4.007, 5.672], [7.563, 3.01, 15.799], [6.087, 3.65, 11.604], [2.5, 2.914, 12.696], [7.555, 7.298, 10.213], [7.172, 8.71, 6.353], [9.935, 5.567, 11.968], [5.174, 2.722, 10.587], [8.358, 9.813, 5.984], [4.127, 9.036, 5.859], [3.829, 6.07, 5.777], [2.122, 2.226, 5.477], [6.144, 6.856, 10.856], [4.769, 1.153, 10.56], [5.762, 9.239, 5.687], [9.487, 8.919, 9.422], [9.334, 2.177, 17.57], [7.629, 3.345, 17.791], [0.726, 1.959, 19.336], [4.165, 9.738, 21.848], [0.664, 5.857, 23.328], [2.412, 1.902, 22.951], [4.232, 8.88, 17.566], [7.661, 4.494, 21.858], [6.078, 6.026, 19.291], [2.414, 7.154, 22.956], [9.404, 5.905, 21.376], [7.666, 8.302, 23.383], [9.401, 0.654, 21.365], [0.663, 8.3, 23.379], [4.134, 10.006, 19.541], [0.663, 4.491, 21.853], [7.649, 9.981, 19.74], [2.096, 10.04, 14.507], [7.618, 1.988, 19.37], [5.916, 8.624, 21.567], [2.782, 2.165, 17.596], [2.412, 5.904, 21.373], [2.105, 10.124, 17.499], [0.601, 8.645, 17.876], [7.661, 3.049, 23.381], [7.663, 9.74, 21.848], [9.41, 3.378, 21.564], [9.322, 6.041, 19.198], [9.412, 8.624, 21.564], [0.662, 9.739, 21.85], [7.658, 0.607, 23.322], [0.622, 4.759, 19.626], [7.632, 8.768, 18.121], [0.75, 9.938, 19.7], [9.409, 1.904, 22.95], [5.911, 3.378, 21.567], [2.382, 0.828, 19.256], [5.914, 5.906, 21.374], [4.185, 2.157, 19.695], [5.714, 2.202, 17.598], [2.508, 0.928, 15.845], [6.112, 10.119, 17.712], [4.165, 0.604, 23.321], [2.415, 3.375, 21.562], [0.663, 3.048, 23.374], [9.464, 0.915, 19.188], [5.91, 0.655, 21.363], [4.164, 8.299, 23.378], [7.661, 4.711, 19.704], [2.413, 8.625, 21.564], [3.996, 7.604, 16.009], [5.915, 7.153, 22.961], [8.975, 7.823, 14.33], [4.229, 3.5, 18.217], [5.911, 1.9, 22.951], [7.729, 7.272, 19.572], [2.632, 4.858, 17.659], [0.655, 0.607, 23.321], [5.887, 0.889, 19.264], [3.571, 4.703, 14.352], [2.232, 6.036, 19.304], [2.717, 7.705, 18.362], [4.261, 10.238, 16.025], [0.491, 7.22, 19.284], [7.66, 5.858, 23.338], [9.412, 7.155, 22.96], [4.16, 3.047, 23.38], [4.163, 4.491, 21.855], [2.41, 0.652, 21.368], [5.749, 7.638, 18.142], [4.163, 5.857, 23.33], [4.164, 5.037, 19.719], [0.712, 3.413, 17.553], [9.672, 10.302, 14.306], [0.553, 8.646, 13.887], [6.138, 1.084, 15.409], [2.115, 6.956, 11.555], [5.906, 4.719, 17.783], [2.452, 6.003, 15.631], [0.538, 4.746, 15.625], [1.832, 9.136, 11.953], [9.117, 4.819, 17.564], [5.306, 3.303, 12.99], [7.342, 9.564, 15.485], [10.482, 7.106, 11.916], [9.442, 9.895, 17.835], [3.901, 2.082, 14.787], [9.441, 6.165, 15.676], [3.868, 8.831, 14.276], [0.908, 2.008, 15.735], [9.133, 7.417, 17.514], [9.537, 2.677, 14.686]]}, "notes_on_the_results": {"known_limit": "Where our DFT code holds a lanthanide's 4f shell in the core, it uses pslibrary's PAW files with an added f projector. That projector was set by agreement with VASP, so a repeat in VASP isn't wholly independent. "}, "run_times": ["melt and quench of 2 cells with the learned potential PET-MAD, 64 runs (164 atoms): 2,642 to 5,636 s each on 4 vCPUs (AMD EPYC, Intel Xeon).", "r²SCAN relaxation in our DFT code, 128 runs (164 atoms): 145 to 1,518 s each on 16 vCPUs (AMD EPYC, Intel Xeon).", "HSE06 single point in our DFT code, 4 runs (164 atoms): 459 to 726 s each on 16 vCPUs (AMD EPYC)."]}